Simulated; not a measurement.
{"formula": "BaRh6Ge3Si", "space_group": "P-6m2", "property": "relaxed structure and formation energy", "method": {"name": "r²SCAN", "program": "dft", "known_error": "On alloys and other crystals with few anions or none in our tests, it missed measured formation enthalpies by 0.05 eV per atom and volumes by 1.5% on average. Its competing phases and elements may have used any of our builds. Put on one zero, their energies agreed within 0.13 meV per atom in nine of ten, but about one magnetic run in fifty ended in another state."}, "notes": ["A learned potential took the relaxation's first steps, and DFT finished it. No distortion of lower symmetry was looked for, except any that an order of spins or orbitals brings, so the crystal may be unstable against one.", "The hull is built from a list of measured and predicted phases of these elements, in the same method. Most of those were relaxed by a learned potential and then loosely by DFT, which in a few left the potential's cell as it was.", "In our tests the cohesive energies of 22 transition metals missed by 0.4 eV per atom on average, and a compound carries its elements' errors in proportion.", "The states at the Fermi level are averaged over about 0.1 eV.", "A label such as Rh1 counts that element's sites, in the structure's order.", "The formation energy is relative to bcc Ba, fcc Rh, diamond Ge and diamond Si.", "Our list of phases has no other structure of this formula, so none was compared."], "values": {"formation_energy_eV_per_atom": -0.709, "energy_above_hull_meV_per_atom": 0, "cohesive_energy_eV_per_atom": 5.34, "band_gap_eV": 0.0, "states_at_fermi_level_per_eV_per_atom": 0.39, "unenhanced_sommerfeld_coefficient_mJ_per_K2_per_mol_of_atoms": 0.92, "density_g_per_cm3": 9.55, "volume_Å3_per_atom": 15.82, "magnetic_order": "none", "dimensions_of_bonding": 3, "is_polar": false, "nearest_neighbours_Å": {"Rh–Si": 2.46, "Rh–Ge": 2.55, "Ba–Ge": 3.19}, "neighbours": {"Ba": "6 Ge at 3.19 Å, 12 Rh (6 at 3.22 and 6 at 3.63 Å) and 2 Ba at 3.86 Å", "Rh1": "1 Si at 2.46 Å, 4 Ge at 2.55 Å, 6 Rh (4 at 2.90 and 2 at 2.95 Å) and 2 Ba at 3.63 Å", "Rh2": "2 Si at 2.50 Å, 2 Ge at 2.56 Å, 6 Rh (2 at 2.75 and 4 at 2.90 Å) and 2 Ba at 3.22 Å", "Ge": "6 Rh (4 at 2.55 and 2 at 2.56 Å), 2 Ge at 2.82 Å and 2 Ba at 3.19 Å", "Si": "9 Rh (3 at 2.46 and 6 at 2.50 Å) [tricapped trigonal prism]"}, "shortest_distances_of_other_pairs_Å": {"Si–Si": 3.86}, "lowest_mixture_of_other_formulas": [{"formula": "BaRh2Ge2", "space_group": "I4/mmm", "share_of_atoms": 0.455, "formation_energy_eV_per_atom": -0.824, "structure_is_from": "the Materials Project"}, {"formula": "Rh2Ge", "space_group": "Pnma", "share_of_atoms": 0.273, "formation_energy_eV_per_atom": -0.468, "structure_is_from": "the Materials Project"}, {"formula": "Rh2Si", "space_group": "Pnma", "share_of_atoms": 0.273, "formation_energy_eV_per_atom": -0.748, "structure_is_from": "the Materials Project"}], "energy_above_that_mixture_meV_per_atom": -2}, "structure": {"cell": {"a": 7.218, "c": 3.857}, "sites": [["Ba", "1a", 0, 0, 0], ["Rh", "3j", 0.5305, 0.4695, 0], ["Rh", "3k", 0.2065, 0.7935, 0.5], ["Ge", "3k", 0.7971, 0.2029, 0.5], ["Si", "1c", "1/3", "2/3", 0]], "relaxed_in": "r²SCAN", "before_relaxation": {"source": "a guess, made by putting other elements into another crystal's structure, and relaxing or resizing it with learned potentials", "space_group": "P-6m2", "cell": {"a": 7.201, "c": 3.872}, "sites": [["Ba", "1a", 0, 0, 0], ["Rh", "3j", 0.5306, 0.4694, 0], ["Rh", "3k", 0.2067, 0.7933, 0.5], ["Ge", "3k", 0.7975, 0.2025, 0.5], ["Si", "1c", "1/3", "2/3", 0]]}}, "notes_on_the_results": {"notes": ["The relaxed crystal is itself among the listed phases, one built by analogy with a form of LaRh₆Ge₃Si.", "No lower state came from starting with parallel spins."]}, "run_times": {"relaxation_and_ground_state": ["The learned potential PET-MAD, first guess at the structure, which DFT may not use (11 atoms): 14 s on 4 vCPUs (AMD EPYC).", "r²SCAN single point, 5 runs (11 atoms): from 12 s (225 k-points, light settings) to 23 s (637 k-points) on 4 vCPUs (AMD EPYC), summing to 98 s.", "r²SCAN relaxation (11 atoms, 250 k-points, 4 steps): 25 s on 4 vCPUs (AMD EPYC).", "r²SCAN single point with band energies (11 atoms, 360 k-points, bands at 128 k-points): 17 s on 16 vCPUs (AMD EPYC).", "Together these used 14 vCPU-minutes."]}}